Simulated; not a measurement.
{"formula": "Ba4LaTiNb3O15", "space_group": "P3m1", "property": "effective masses", "method": {"name": "r²SCAN without spin–orbit coupling or phonons, as the bare bands' conductivity masses, averaged over each edge's carriers at 300 K", "program": "The DFT code and BoltzTraP2 26.3.1", "known_error": "We have no test on bands as narrow as its holes', whose masses depend strongly on the functional, and whose real carriers often hop as small polarons, while in our tests the electrons' masses of 12 semiconductors were 8% off HSE06's."}, "notes": ["A carrier's mass is the harmonic mean over directions.", "The distance to the next band is the least at one k-point, among the states within 0.1 eV of the edge.", "Values are capped at 50 mₑ. A heavier mass is only rough, and the interpolation's noise can make it far too light.", "The remaining notes are on the crystal's structure and ground state.", "In a wide-gap oxide of Ti, V, Nb, Ta, Mo or W, the gap in r²SCAN is typically 0 to 15% below the measured edge of absorption, by our tests."], "caution": "Some of these results are doubtful; see the notes after them.", "values": {"electron_mass_mₑ": 2.6, "electron_masses_by_direction_mₑ": {"in the ab plane": 1.7, "along c": "over 50"}, "electron_density_of_states_mass_mₑ": 5.8, "effective_density_of_conduction_states_at_300_K_per_cm3": 3.5e+20, "conduction_bottom_at": "Γ", "distance_to_the_next_conduction_band_eV": 0.0, "hole_mass_mₑ": 4.5, "hole_masses_by_direction_mₑ": {"in the ab plane": 3.6, "along c": 8.0}, "hole_density_of_states_mass_mₑ": 8.4, "effective_density_of_valence_states_at_300_K_per_cm3": 6.1e+20, "valence_top_at": "A", "distance_to_the_next_valence_band_eV": 0.0}, "structure": {"cell": {"a": 5.74, "c": 11.538}, "sites": [["Ba", "1a", 0, 0, 0], ["Ba", "1a", 0, 0, 0.3754], ["Ba", "1b", "1/3", "2/3", 0.5874], ["Ba", "1c", "2/3", "1/3", 0.7924], ["La", "1b", "1/3", "2/3", 0.2362], ["Ti", "1b", "1/3", "2/3", 0.9057], ["Nb", "1a", 0, 0, 0.6933], ["Nb", "1c", "2/3", "1/3", 0.1094], ["Nb", "1c", "2/3", "1/3", 0.4725], ["O", "3d", 0.1651, 0.8349, 0.7879], ["O", "3d", 0.4958, 0.5042, 0.9874], ["O", "3d", 0.5002, 0.4998, 0.3921], ["O", "3d", 0.8316, 0.1684, 0.1847], ["O", "3d", 0.8343, 0.1657, 0.5889]], "relaxed_in": "r²SCAN", "starting_structure": "a calculated one from the Alexandria database"}, "ground_state": {"method": "r²SCAN", "program": "dft", "energy_above_hull_meV_per_atom": 40, "magnetic_order": "none"}, "notes_on_the_results": {"notes": ["The conduction band comes within 0.02 eV of its bottom at A too.", "Electrons, whose edge lies at Γ: 1.73 mₑ in the ab plane and 50 along c, with a harmonic mean of 2.56. Their band comes within 0.02 eV of that edge at A, where the gap counts as direct. Their density-of-states mass, with all bands and valleys, is 5.82 mₑ. At the edge's own wavevector, the next band lies 0.03 eV higher. Among the states within 0.1 eV of the edge, that vertical distance falls to zero.", "HSE06 puts a band edge in another valley, so the masses may differ from these.", "The remaining notes are on the crystal's structure and ground state.", "Another structure of this formula, one from the Materials Project in space group P3m1 too but with its atoms arranged differently, lies 25 meV per atom below the crystal."]}, "run_times": {"this_property": ["r²SCAN single point with band energies, 5 runs (24 atoms, 36 k-points): from 11 s (bands at 28 k-points) to 73 s (bands at 320 k-points) on 16 vCPUs (AMD EPYC), summing to 3.9 min.", "BoltzTraP2, band interpolation and Boltzmann transport (24 atoms, 12 bands, 349 irreducible k-points): 6 s on 4 vCPUs (AMD EPYC).", "Together these used 63 vCPU-minutes."]}}